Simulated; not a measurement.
{"material": "amorphous Hf₅₂Sc₄₈ oxynitride with 29% N", "nominal_atomic_percent": {"Hf": 20.5, "N": 17.57, "O": 43.02, "Sc": 18.92}, "how_its_cells_were_made": "The learned potential PET-MAD-S 1.6 cooled 6 melts of about 99 atoms (starting temperature 4400 to 4500 K) at 96 to 890 K/ps, with its pressure corrected to DFT's, to 45% of their starting temperature, and then to 300 K in a few ps. VASP, in r²SCAN+rVV10 without spin, then relaxed each glass's atoms and volume at 0 K. Springs kept the hot anions from pairing. So fast a quench leaves more disorder than a real glass has, and the composition may really crystallise or unmix.", "cell": "Number 3 of 6. One cell's values scatter about the glass's.", "atoms_in_the_cell": {"Hf": 20, "N": 17, "O": 43, "Sc": 19}, "structure": {"method": "A learned potential's quench, last relaxed in r²SCAN+rVV10 by our DFT code.", "cubic_cell_side_angstrom": 10.758, "positions_angstrom": {"Hf": [[1.91, 7.05, 8.54], [8.95, 5.04, 3.42], [0.34, 2.87, 3.87], [1.27, 5.88, 2.96], [6.39, 8.71, 4.66], [8.98, 0.92, 9.56], [4.58, 6.77, 7.4], [8.52, 0.71, 3.86], [5.63, 1.45, 10.13], [6.56, 0.84, 6.68], [3.49, 9.98, 7.99], [0.15, 0.03, 6.17], [3.44, 8.52, 3.15], [4.65, 9.16, 10.75], [7.78, 9.49, 0.81], [0.98, 3.64, 0.55], [3.25, 0.34, 5.09], [5.46, 0.49, 2.68], [3.25, 3.29, 2.76], [1.95, 4.54, 6.19]], "N": [[4.72, 9.9, 4.17], [3.04, 8.05, 7.04], [10.51, 0.38, 8.25], [10.4, 6.26, 4.25], [4.56, 0.78, 6.85], [4.1, 5.04, 6.36], [8.49, 9.55, 9.6], [2.03, 4.11, 4.16], [2.53, 4.82, 1.41], [0.98, 6.13, 7.05], [10.54, 4.25, 2.2], [6.1, 7.19, 6.17], [1.74, 2.1, 2.07], [2.06, 9.52, 4.34], [0.97, 7.84, 2.33], [8.88, 3.18, 4.26], [6.01, 10.58, 0.66]], "O": [[2.57, 8.93, 9.59], [6.98, 0.8, 8.69], [8.71, 0.5, 0.85], [7.09, 9.68, 6.44], [0.25, 7.53, 9.63], [7.3, 2.68, 10.65], [1.98, 2.3, 10.03], [4.09, 1.7, 3.82], [3.69, 10.2, 1.73], [5.14, 8.73, 8.65], [7.85, 4.67, 1.77], [5.18, 4.15, 3.25], [6.68, 2.94, 6.53], [5.3, 7.44, 3.43], [8.73, 7.53, 7.77], [1.03, 10.37, 0.89], [5.7, 5.28, 0.43], [6.62, 1.09, 4.66], [2.08, 0.04, 6.87], [0.04, 8.87, 6.55], [5.37, 3.2, 8.98], [8.62, 4.91, 7.18], [4.62, 2.19, 1.12], [7.16, 5.2, 4.6], [2.47, 3.07, 7.46], [0.26, 3.21, 6.15], [8.23, 5.44, 9.74], [10.05, 1.43, 2.76], [10.17, 2.38, 10.62], [0.51, 4.54, 9.44], [3.51, 7.76, 1.05], [9.98, 9.99, 4.02], [2.8, 6.76, 4.17], [9.03, 0.98, 5.84], [8.97, 2.65, 8.36], [8.16, 7.78, 4.44], [6.34, 8.0, 0.11], [7.06, 2.06, 2.53], [3.99, 0.26, 9.74], [8.64, 7.73, 1.59], [3.57, 6.15, 9.17], [1.23, 1.17, 4.66], [7.27, 9.99, 3.01]], "Sc": [[9.87, 5.78, 8.56], [8.1, 6.55, 6.03], [9.06, 3.09, 6.37], [6.7, 3.17, 4.41], [7.15, 8.75, 8.25], [4.46, 3.09, 7.27], [1.48, 7.79, 5.54], [0.73, 2.53, 8.52], [8.92, 2.57, 1.39], [6.13, 3.64, 1.43], [1.33, 8.51, 0.5], [7.46, 6.32, 0.56], [10.08, 8.99, 8.49], [7.41, 3.82, 8.82], [0.84, 10.71, 2.91], [5.12, 5.81, 4.56], [9.78, 8.07, 3.27], [2.55, 0.93, 0.57], [3.89, 5.9, 0.38]]}}, "density": {"method": "The volume that VASP's r²SCAN+rVV10 gave after the learned potential's quench.", "known_error": "It was 4% from the measured density (root mean square) in 45 oxide glasses and dense films.", "g_per_cm3": 7.13}, "thermal_conductivity": {"method": "Calculated by the harmonic theory of Allen and Feldman, in r²SCAN+rVV10 without spin, by our plane-wave PAW DFT code. That relaxed the cell's atoms again at its volume, to 0.003 eV/Å, and found its force constants by perturbation theory, at 500 eV and Γ. They were interpolated to 4×4×4 wavevectors, with the long-ranged forces of the Born charges. A mode's diffusivity sums its couplings to the others by the heat flux, and we gave that sum's delta function a Gaussian's standard deviation of 1.2 meV, which is four spacings of the lower half of the modes. The modes have Bose–Einstein statistics, and the structure is frozen at every temperature. Anharmonicity, the long free paths of sound waves, any electrons' heat and a film's interfaces are left out.", "known_error": "It usually reads low, and it failed its check on films. For about 55 bulk oxide glasses at room temperature, it gave a median 0.8 of the measured value, and 0.65 to 1.1 for eight in ten. About a quarter of those were measured as diffusivities, which we multiplied by our own heat capacities. For 19 oxide and nitride films the median was 0.8 too, but that range was 0.5 to 1.6, and it predicted the changes between one laboratory's films no better than assuming none. In–Zn and In–Ga–Zn oxides read 0.45 to 0.75, and no oxide of Hf or Zr could be checked. Other temperatures are nearly unchecked, and the cold values can be much lower still, as Si₃N₄'s was at 100 K.", "at_300_k_w_per_m_k": 0.877, "along_x_y_and_z_at_300_k_w_per_m_k": [0.871, 0.867, 0.894], "by_temperature_w_per_m_k": {"100 K": 0.407, "150 K": 0.582, "200 K": 0.715, "250 K": 0.81, "300 K": 0.877, "400 K": 0.961, "500 K": 1.01, "600 K": 1.03}}, "dielectric_response": {"method": "Perturbation theory in r²SCAN+rVV10 by our DFT code, on a shifted 2×2×2 mesh, with the ions' part from the harmonic modes at Γ. One soft mode can dominate that part in a cell.", "known_error": "These weren't themselves checked against measurements. In 356 oxide cells both constants were a median 2% above those of a method in VASP, whose static constant erred by about 25% against measured oxides. That one was 1.6 to 1.8 times too high for five of nine films with much La or Zr, and only 0.4 to 0.6 of the four highest measured constants, those of Nb₂O₅, SrTa₂O₆, LaLuO₃ and a bismuth borate.", "electronic_dielectric_constant": 5.25, "static_dielectric_constant": 26.7, "mean_born_charges_e": {"Hf": 4.72, "N": -3.16, "O": -2.63, "Sc": 3.81}}, "notes_on_the_results": {"remarks": ["2 of the 6 melts showed Bragg peaks at first, and ended amorphous only when cooled again, faster."]}, "run_times": ["r²SCAN+rVV10 relaxation, perturbation theory with a field and Allen–Feldman sums in our DFT code (99 atoms): 674 s on 16 vCPUs (AMD EPYC)."]}